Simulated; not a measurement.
{"formula": "Ba2Sr4As3O2", "space_group": "I4/mmm", "property": "optical response and colour of a metal", "method": {"name": "r²SCAN+rVV10", "program": "dft", "known_error": "In our tests on 21 metals, its reflectance near 633 nm missed the measured one by 4 percentage points in the median, but by 19 to 28 in copper, TiN and AuAl₂, and in an earlier test by 38 in VN."}, "notes": ["The spectrum is that of independent particles, without local fields or spin–orbit coupling. The free electrons' damping isn't calculated, but taken as 0.1 eV. The transitions between bands are smeared by 0.1 eV, and their lifetimes, which would smooth peaks and dips, are left out.", "A reflectance is a flat surface's at normal incidence, and the colour is that of its mirror reflection in daylight. They and ε are means over polarisations. The film is free-standing and has that mean ε, and the sunlight is AM1.5G. The sphere is far smaller than the wavelength, and a value for a range is a mean over photon energy.", "The lowest plasmon is taken as the first energy at which ε₁ rises through zero with an ε₂ under 2, or under 5 if that zero is sharp. The strongest peak of energy loss can lie far higher."], "caution": "Some of these results are doubtful; see the notes after them.", "values": {"unscreened_plasma_energy_of_free_electrons_eV": 1.51, "least_unscreened_plasma_energy_over_polarisations_eV": 0.42, "polarisation_of_plasmon_and_onset": "across c", "lowest_plasmon_eV": 0.9, "interband_onset_eV": null, "width_of_clear_window_above_plasmon_eV": 1.14, "reflectance_percent": {"450 nm": 25, "550 nm": 17, "633 nm": 16, "650 nm": 15}, "permittivity_at_633_nm": {"ε1": 5.1, "ε2": 1.0}, "interband_ε2": {"0.5 eV": 14, "0.75 eV": 4.0, "1 eV": 5.1, "1.25 eV": 3.4, "1.5 eV": 0.24, "2 eV": 1.1, "3 eV": 5.3, "5 eV": 6.7}, "colour_CIELAB": {"L*": 48, "a*": 2, "b*": -14, "C*": 14}, "sunlight_absorbed_by_an_opaque_piece_percent": 76, "daylight_through_a_10_nm_film_percent": 85, "width_of_hyperbolic_range_eV": 0.18, "absorption_of_a_small_sphere_in_water_um2_per_um3": {"400 to 700 nm": 4.2, "700 to 1350 nm": 6.9}, "mean_interband_ε2_from_800_to_2500_nm": 4.8}, "structure": {"cell": {"a": 4.934, "c": 25.419}, "sites": [["Ba", "4e", 0, 0, 0.304], ["Sr", "8g", 0, 0.5, 0.0801], ["As", "2a", 0, 0, 0], ["As", "4e", 0, 0, 0.1681], ["O", "4e", 0, 0, 0.4029]], "relaxed_in": "r²SCAN+rVV10", "starting_structure": "a calculated one from the Alexandria database"}, "ground_state": {"method": "r²SCAN+rVV10", "program": "dft", "energy_above_hull_meV_per_atom": 83, "magnetic_order": "none"}, "notes_on_the_results": {"notes": ["The free electrons' plasma energy is 1.51 eV (1.8 across c and 0.4 along c). The plasmon is given for light polarised across c, where the crystal conducts best. With the transitions between bands, the lowest plasmon lies at 0.90 eV, where that polarisation's ε₁ rises through zero and ε₂, with the free electrons' part, is 1.4. By axis, the lowest plasmons are: 0.90 eV across c and 1.56 eV (a zero at 0.82 eV is too damped) along c.", "Up to 8 eV, the mean ε₂ of the transitions between bands has local peaks of 1.1 at 2.0 eV and 7.4 at 5.2 eV. For light polarised across c, the ε₂ of the transitions between bands is already over 1 at 0.3 eV, the lowest energy that is looked at, so no onset is given. But it falls under 1 higher up. Counting only energies below 5 eV, it stays there longest from 0.73 eV, and that stretch ends at 2.04 eV. It stays under 1 from the plasmon up to 2.04 eV, which is a clear window of 1.14 eV.", "At 633 nm, depending on the polarisation, it reflects 18% across c and 12% along c, a contrast of 6 points.", "Between 0.5 and 5 eV, a small sphere of it in water absorbs with its most prominent peak at 0.74 eV, where its cross-section for each volume is 31 μm² per μm³ and ε is −3.1 + 1.8i for the polarisation that absorbs most. By 5 eV that cross-section has risen further, to 38. The sphere's plasmon needs ε₁ near −3.5 and a small ε₂.", "From 1.37 eV to 1.55 eV the crystal is hyperbolic: ε₁ is negative for one polarisation and positive for another, and in both larger in size than ε₂. The loss matters least at 1.52 eV, where ε is 4.2 + 0.13i across c and −1.1 + 0.39i along c. Its lower end is set by the negative ε₁, and just beyond it ε is −4.5 + 4.7i along c. Its upper end is set by the negative ε₁, and just beyond it ε is −0.09 + 0.14i along c.", "Along the direction that has next to no free electrons, ε₁ is negative near 1.5 eV, just above a strong transition between bands. Local fields would move that resonance up, and its lifetime, which the smearing here gives no far tail, would weaken it. So a contrast, a colour or a hyperbolic range that rests on it is unreliable."]}, "run_times": {"this_property": ["r²SCAN+rVV10 single point with independent-particle optics (11 atoms, 243 k-points, 174 bands, k·p interpolation between the k-points): 80 s on 4 vCPUs (AMD EPYC)."]}}